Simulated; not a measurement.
{"molecule": "Me2SO2", "what": "The cross section and rate for the ionisation of dimethyl sulfone by electrons, with its polarisability, in the gas", "formula": "C2H6O2S", "smiles": "CS(C)(=O)=O", "about": "Each species is calculated as one molecule in vacuum, in its lowest form found. Molecules are chosen to fill series, and some have never been made.", "series": ["The ions of sulfides and their oxides, in the gas"], "method": {"structure": "The lowest form found of the neutral, a singlet, from starts that the learned potential OrbMol-v2 proposed. It was relaxed in ωB97X-D3(BJ), in PySCF.", "cross_section": "The binary-encounter-Bethe (BEB) model of Kim and Rudd (Phys. Rev. A 50, 3954), a formula with no fitted constant, on the binding and kinetic energies of Hartree–Fock orbitals from PySCF 2.15.1. Those are in def2-TZVP. The level with the largest share (99%) of the orbital that ωB97X-D3(BJ)'s ion lacks is moved to ωB97M-V's vertical ionisation energy, as is any that lies above that, and the others keep Hartree–Fock's energies, which are often too deep. The rates depend strongly on those levels, so they're rougher than the peak. It's the total over all the ions that a collision gives, but leaves out excitation followed by autoionisation. Orbitals of like energies are listed together. Atoms beyond Ne have that basis uncontracted, and SBKJC core potentials, after Huo and Kim (Chem. Phys. Lett. 319, 576). Ionisation from those cores is left out.", "on_G₀W₀'s_levels": "The same sum, on ωB97X-D3(BJ)'s orbitals in that basis, with their binding energies from PySCF's G₀W₀ (density-fitted, by analytic continuation), and with no level moved. Each estimates a band of the photoelectron spectrum, without spin–orbit coupling, though beyond about 20 eV a real band often breaks up into satellites. Levels that DFT puts deeper than 40 eV only keep DFT's energies, and are marked so. A level's make-up is Löwdin's, in the free atoms' orbitals.", "dipole_and_polarisability": "ωB97M-V without its VV10 term, in PySCF, with all electrons in x2c-TZVPPall and diffuse functions. The polarisability is the electronic part alone, from the dipole in small static fields."}, "checks_against_measurements": ["On 13 measured peak cross sections of main-group molecules (etchants, CO2 and halides of Si, Ga, Ge and Sn), BEB on Hartree–Fock's levels is off by a mean of 1.54 Å² (20.6%), and it misses the limits that were set beforehand (20% in values, 50% in their differences, and 85% of those with the right sign). Its mean signed error is -9.8%, and its largest is 3.71 Å². Its differences between related molecules are 38% off, and 10 of the 11 that are clearly not zero have the right sign. On those 13, BEB on G₀W₀'s levels is off by 22.7%, and misses the limits too. On 7 more (alcohols, oxides of nitrogen and C2H2), which are too few to judge, the two are off by 12.5% and 20.6%, or 16.1% and 19.5% with a rough value for SiMe4.", "The rates, and the cross sections away from the peak, aren't checked.", "On 240 measured photoelectron bands up to 20 eV, of 50 small closed-shell molecules with no metal (matched in order), G₀W₀ is off by a mean of 0.24 eV (1.6%) and at most 1.0 eV, which passes the limit of 3% that was set beforehand. On 58 measured first bands of closed shells, many with heavy atoms, G₀W₀ is off by a mean of 0.15 eV (1.3%) and at most 0.5 eV, which passes the limit of 3% that was set beforehand. Radicals' aren't checked.", "On 16 measured polarisabilities (of hydrides, halides, three metallocenes and OsO4), ωB97M-V is off by a mean of 0.31 Å³ (3.6%), which passes the limit of 6% that was set beforehand, as do its trends. It had no case like this one, so this counts as unchecked."], "vertical_ionisation_energy_eV": {"ωB97M-V": 10.86, "PBE0-D3(BJ)": 10.67, "r²SCAN-D4": 10.46, "B2GP-PLYP-D3(BJ)": 10.8, "CCSD(T)": 10.96}, "Hartree–Fock_orbitals_[binding_eV,kinetic_eV,electrons]": [[12.1, 51.8, 2, "moved to the ionisation energy"], [12.8, 61.8, 2], [13.6, 56.9, 4], [15.7, 30.5, 2], [16.3, 45.3, 2], [16.7, 28.5, 2], [16.7, 32.4, 2], [18.3, 40.8, 4], [18.7, 31.9, 2], [22.1, 42.6, 2], [27.4, 33.9, 2], [29.2, 37.0, 2], [36.5, 72.0, 2], [39.6, 51.9, 2], [306.8, 435.8, 4], [558.9, 794.5, 4]], "BEB_cross_section_Å²": {"12 eV": 0.0913, "15 eV": 0.571, "20 eV": 2.28, "30 eV": 5.71, "50 eV": 9.1, "70 eV": 10.2, "100 eV": 10.3, "200 eV": 8.64, "500 eV": 5.27, "1000 eV": 3.24}, "its_peak": {"eV": 88, "Å²": 10.4}, "BEB_rate_coefficient_for_Maxwellian_electrons_m³_per_s": {"kT = 2 eV": {"value": 8.8e-17, "with_the_methods'_highest_and_lowest_ionisation_energies": [8.5e-17, 1e-16]}, "kT = 3 eV": {"value": 9.7e-16, "with_the_methods'_highest_and_lowest_ionisation_energies": [9.5e-16, 1e-15]}, "kT = 5 eV": {"value": 8.3e-15, "with_the_methods'_highest_and_lowest_ionisation_energies": [8.2e-15, 8.7e-15]}, "kT = 10 eV": {"value": 5.5e-14, "with_the_methods'_highest_and_lowest_ionisation_energies": [5.5e-14, 5.6e-14]}}, "on_G₀W₀'s_levels": {"G₀W₀_levels_[binding_eV,kinetic_eV,electrons,make-up]": [[11.1, 54.3, 2, "60% O 2p, 29% C 2p"], [11.4, 63.4, 2, "92% O 2p"], [12.0, 59.9, 2, "91% O 2p"], [12.4, 57.5, 2, "80% O 2p"], [14.8, 30.7, 2, "55% C 2p, 33% H 1s"], [14.9, 52.9, 2, "54% O 2p"], [15.5, 36.6, 2, "42% C 2p, 24% O 2p"], [15.7, 28.5, 2, "59% C 2p, 34% H 1s"], [16.7, 37.7, 4, "34% C 2p, 24% O 2p"], [17.2, 30.6, 2, "33% C 2p, 29% S 3p"], [19.8, 42.2, 2, "20% C 2p, 20% H 1s"], [24.3, 34.5, 2, "50% C 2s, 32% H 1s"], [25.5, 39.0, 2, "38% C 2s, 21% H 1s"], [31.1, 72.6, 2, "67% O 2s, 26% S 3p"], [33.9, 48.8, 2, "47% O 2s, 31% S 3s"], [280.6, 435.4, 4, "99% C 1s", "DFT's"], [522.5, 793.8, 4, "100% O 1s", "DFT's"]], "BEB_cross_section_Å²": {"12 eV": 0.101, "15 eV": 0.858, "20 eV": 3.13, "30 eV": 7.02, "50 eV": 10.7, "70 eV": 11.7, "100 eV": 11.7, "200 eV": 9.69, "500 eV": 5.85, "1000 eV": 3.59}, "its_peak": {"eV": 84, "Å²": 11.8}, "BEB_rate_coefficient_for_Maxwellian_electrons_m³_per_s": {"kT = 2 eV": 1.3e-16, "kT = 3 eV": 1.4e-15, "kT = 5 eV": 1.1e-14, "kT = 10 eV": 6.8e-14}, "agreement": "Its first level, at 11.07 eV, is 2% above ωB97M-V's vertical ionisation energy. Its peak is 14% above that on Hartree–Fock's levels, and its rate at kT = 3 eV is 41% above theirs."}, "in_ωB97M-V": {"dipole_moment_D": 4.59, "mean_polarisability_Å³": 7.85}, "atoms_in_ωB97X-D3(BJ)_Å": "C 0.000 0.000 0.000; S -1.278 1.007 -0.702; C -2.602 -0.137 -0.983; O -0.819 1.476 -1.982; O -1.706 1.944 0.302; H -0.352 -0.432 0.936; H 0.837 0.673 0.188; H 0.290 -0.769 -0.715; H -2.918 -0.567 -0.033; H -2.276 -0.905 -1.684; H -3.412 0.449 -1.418", "run_times": ["ωB97X-D3(BJ) relaxations of a neutral species, with its vibrations, and its single points in four functionals and with spin–orbit coupling, and its ions at that structure, its Hartree–Fock orbitals and its dipole in small fields, in PySCF (11 atoms): 705 s on 4 vCPUs (AMD EPYC).", "ωB97X-D3(BJ) single points of a neutral and its cation, with the neutral's Hartree–Fock orbitals and G0W0 levels, in PySCF (11 atoms): 44 s on 4 vCPUs (AMD EPYC)."]}